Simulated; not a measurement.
{"formula": "La2Pd2O5", "space_group": "P4_2/m", "property": "point defect", "of": {"defect": "Tb on La's site"}, "method": {"name": "HSE06 supercell at one k-point, with the atoms held where r²SCAN left them after a search in PBEsol, and corrected for its size, with the 4f electrons of Tb held in the core, as many as Tb³⁺ has", "program": "VASP 6.6.1, with our DFT code for the band gap and the permittivities, and pydefect 0.10.1 for the correction", "known_error": "This sort of defect wasn't checked systematically, but donors' levels deeper than 0.1 eV were 0.3 eV from measured ones on average, and anion vacancies' 0.5 eV; any level at which the 4f shell of Tb gains or loses an electron is missing, and so is any charge that needs one."}, "notes": ["Charges from +2 to −2 were calculated, in a supercell of 72 atoms whose images lie 11.0 Å apart. There, at one mean-value k-point, away from Γ, VASP relaxed 16 defect structures with PBEsol, and then, with r²SCAN, the best at each charge that the defect held. A relaxation stops, often at its first step in the second functional, once it is predicted to gain under 4 meV more in the first or 8 meV in the second, and that gain is counted. One that runs out of steps may have up to 50 meV left. The size correction (after Kumagai and Oba) uses a static permittivity of 17.4 to 18.0 by axis.", "The 4f electrons of Tb are held in the core, so any band edge, level or trapping that they would bring is left out.", "An electron that might trap itself beside it wasn't sought. Only the nearest neighbours are listed, so longer bonds may be left out.", "In such a compound of Pd, HSE06's gap may be too wide as well as too narrow, and the levels' depths err with it.", "The remaining notes are on the crystal's structure and ground state.", "In our tests on compounds of Rh, Ir, Pd, Pt or Au with oxygen or a halogen, the gap in r²SCAN was typically 30 to 50% narrower than HSE06's, which may itself be too wide."], "caution": "Some of these results are doubtful; see the notes after them.", "structure": {"cell": {"a": 6.711, "c": 5.625}, "sites": [["La", "4j", 0.1078, 0.2632, 0], ["Pd", "4j", 0.4052, 0.6898, 0], ["O", "2e", 0, 0, 0.25], ["O", "8k", 0.2018, 0.5944, 0.2423]], "relaxed_in": "r²SCAN", "starting_structure": "a measured one from the Crystallography Open Database"}, "values": {"host_band_gap_eV": 2.87, "stable_charges": null, "transition_levels": [{"charges": "+1/0", "above_valence_band_eV": null, "below_conduction_band_eV": null}]}, "ground_state": {"method": "r²SCAN", "program": "our DFT code", "energy_above_hull_meV_per_atom": 0, "magnetic_order": "none"}, "notes_on_the_results": {"notes": ["VASP then ran HSE06 on two of the defect's structures and on the perfect cell, with the atoms held. Those are the states that were stable in r²SCAN or might become so, and the hybrid hasn't tested any other charge. The valence-band top is the perfect cell's highest level, moved by r²SCAN's step from its k-point to the true top, and the gap of 2.9 eV is HSE06's by our DFT code.", "The study in r²SCAN has these doubts. A hole traps itself beside it by 0.28 eV, and in the perfect crystal by 0.23 eV, so the defect hardly binds it, and the energy and levels at a charge of +1 aren't counted. The hybrid ran only on its structures, so a level beside a charge of +1 isn't settled here either.", "As the Fermi level rises through the gap, the defect's charge seems to go from +1 to 0. (+1/0) isn't settled, and came out 0.24 eV above the valence-band top and 2.64 eV below the conduction-band bottom. No negative state was found to be stable in the gap.", "Counting from the valence-band top, the study from r²SCAN's energies, in the same gap, has (+1/0) at 0.28 eV. That study's energy at a charge of +1 isn't plain r²SCAN's, whose self-interaction tends to spread a carrier. The trapped hole's energy is taken from its orbital, as calculated in the same structure without that carrier. Not all of that study's levels are settled.", "At a charge of 0, it has 8 O at 2.25 to 2.66 Å, where La had 8 O at 2.37 to 2.68 Å. At a charge of +1, with one unpaired electron and 81% of the atoms' spin on two Pd, it has 8 O at 2.23 to 2.70 Å, where La had 8 O at 2.37 to 2.68 Å."]}, "run_times": {"this_property": ["Our DFT code, r²SCAN single point (18 atoms, 36 k-points): 9 s on 4 vCPUs (AMD EPYC).", "Our DFT code, HSE06 single point with band energies (18 atoms, 54 k-points, bands at 2 k-points): 1.9 min on 16 vCPUs (AMD EPYC).", "Our DFT code, r²SCAN single point with band energies (18 atoms, 90 k-points, bands at 4 k-points): 11 s on 4 vCPUs (AMD EPYC).", "Our DFT code, r²SCAN DFPT Γ-point phonons, permittivity and Born charges with their ground state (18 atoms, 54 k-points, further k-points of its own for the field's response): 55 s on 16 vCPUs (AMD EPYC).", "pydefect, finite-size charge corrections, 19 runs: 1 to 4 s each on 4 vCPUs, summing to 47 s.", "Its runs, timed or not, include those on the perfect crystal, and the semilocal search for the defect's structures."]}}